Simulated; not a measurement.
{"title": "Sc dissolved in HfC", "series": ["Guests in HfC, on the Hf site", "Sc in conducting carbides, on a metal's site"], "method": "Plane-wave PAW DFT in our DFT code, in a neutral periodic cell of the ideal crystal, of fixed size, at 0 K, with no zero-point energy or spin–orbit coupling. The learned potentials PET-MAD-S 1.6 and PET-OMat-S 1.0 proposed starting structures, and give none of the values. r²SCAN relaxed them with quicker settings: a 2×2×2 k-mesh, a smearing of 0.2 eV, coarser grids, larger cores for a host's late metals, and plane waves that fade out around 390 eV. r²SCAN's energies are single points at those structures, on a 5×5×5 mesh (interpolated from a coarser one) with that cutoff at 390 eV and a search for lower electronic and magnetic states, and are extrapolated from a smearing of 0.1 eV to none. PBEsol, RPBE and optB86b-vdW gave single points on the coarse mesh, with spin only where r²SCAN has moments and with those structures stretched to each one's own lattice, and take r²SCAN's correction for the mesh.", "definitions": "A solution energy is that of putting one guest atom in the crystal, and is positive where that costs energy. The guest comes from hexagonal close-packed Sc. A removed host atom goes to a reservoir at either of two limits. Each is where the host meets that pure element (hexagonal close-packed Hf; diamond) or, if that comes first, where the other element's vacancies cost nothing. Each method has its own limits, which are named as in r²SCAN. These are outer bounds, which ignore antisites, the host's other compounds and any that the guest would form. A relaxation volume is by how much the defect would swell a free crystal, from the cell's pressure. The strain energy is roughly what that swelling would take off the solution energy, and hasn't been taken off. A route's highest saddle includes the making of any vacancy, and so is its activation energy in equilibrium, along its easiest direction. Routes and sites that aren't listed aren't compared, and may be lower.", "known_errors": "These solution energies haven't been checked against measurements. In compounds, activation energies were on average 51% off the measured ones, and 9 of 10 were too high. That misses our mark for the values. In tests, a final mesh 1.6 times as dense moved 9 solution energies by 0.03 eV on average (0.9% of their size, and 0.06 eV at most). Cells of twice the size moved 15 solution energies by 0.05 eV on average (1.4% of their size, and 0.19 eV at most). VASP in our DFT code's place moved 9 solution energies by 0.01 eV on average (0.3% of their size, and 0.03 eV at most).", "doubts": ["Some of these results are doubtful; see the notes after them."], "host": {"name": "HfC", "structure": "rock salt", "space_group": "Fm-3m (225)", "r²SCAN lattice constants, Å": [4.641, 4.641, 4.641], "r²SCAN bulk modulus, GPa": 245, "supercell": "128 sites, at least 13.13 Å from their images", "formation energy, eV per atom": {"r²SCAN": -1.14, "PBEsol": -1.0, "RPBE": -0.97, "optB86b-vdW": -1.05}, "r²SCAN mean Bader charges, e": {"Hf": 2.07, "C": -2.07}, "r²SCAN chemical potentials, in eV from the pure elements'": {"Hf-rich (where C vacancies cost nothing)": {"Hf": -0.84, "C": -1.44}, "C-rich": {"Hf": -2.28, "C": 0.0}}}, "sites": {"on the Hf site": {"solution energy, eV": {"against pure Hf": {"r²SCAN": 1.04, "PBEsol": 1.08, "RPBE": 1.03, "optB86b-vdW": 0.98}, "Hf-rich (where C vacancies cost nothing)": {"r²SCAN": 0.21, "PBEsol": 0.29, "RPBE": 0.2, "optB86b-vdW": 0.3}, "C-rich": {"r²SCAN": -1.24, "PBEsol": -0.93, "RPBE": -0.92, "optB86b-vdW": -1.12}}, "agreement": "r²SCAN, PBEsol, RPBE and optB86b-vdW put its value against pure Hf from 0.98 to 1.08 eV, a spread of 10% of r²SCAN's value.", "in r²SCAN": {"guest's nearest atoms' distances, Å": {"C": [2.34, 2.34, 2.34, 2.34, 2.34, 2.35]}, "guest's Bader charge, e": 1.73, "guest's Bader volume, Å³": 9.0, "guest's moment, μB": 0.0, "relaxation volume, Å³": 0.2, "those distances in the perfect crystal, Å": {"C": [2.32, 2.32, 2.32, 2.32, 2.32, 2.32]}, "guest's distance from the site, Å": 0.0, "largest move of a host atom, Å": 0.02, "strain energy of the fixed cell, eV": 0.0, "atoms around the guest (x y z from it, Å)": "C 2.34 0.00 0.00; C 0.00 0.00 2.34; C 0.00 -2.34 0.00; C -2.34 0.00 0.00; C 0.00 0.00 -2.34; C 0.00 2.34 0.00; Hf 2.31 -2.31 0.00; Hf 2.31 2.31 0.00; Hf 2.31 0.00 -2.31; Hf 0.00 2.31 -2.31; Hf -2.31 2.31 0.00; Hf 0.00 -2.31 2.31; Hf 0.00 2.31 2.31; Hf 2.31 0.00 2.31; Hf -2.31 0.00 2.31; Hf -2.31 0.00 -2.31; Hf -2.31 -2.31 0.00; Hf 0.00 -2.31 -2.31"}}}, "compared": {"Hf-rich (where C vacancies cost nothing)": {"each route's highest saddle over the guest on its lowest site, eV": {"by Hf vacancies": {"r²SCAN": 13.31, "PBEsol": 13.24, "RPBE": 12.13, "optB86b-vdW": 13.32}}}, "C-rich": {"each route's highest saddle over the guest on its lowest site, eV": {"by Hf vacancies": {"r²SCAN": 11.87, "PBEsol": 12.02, "RPBE": 11.01, "optB86b-vdW": 11.9}}}}, "notes_on_the_results": {"doubts": ["The route by Hf vacancies has doubts, which its own record lists."]}, "run_times": ["r²SCAN relaxation of the perfect supercell, in our DFT code (128 atoms): 133 s on 16 vCPUs (AMD EPYC).", "r²SCAN single points at the full cutoff, on the fine mesh with a search for lower electronic states, and on the coarse mesh, in our DFT code (128 atoms): 695 s on 32 vCPUs (AMD EPYC).", "single points in PBEsol, RPBE, optB86b-vdW, in our DFT code (128 atoms): 339 s on 8 vCPUs (AMD EPYC).", "relaxations of a reference crystal or molecule in each functional, in our DFT code, 8 runs (2 to 8 atoms): 4 to 20 s each on 8 vCPUs (AMD EPYC).", "a search for single sites' forms with the learned potential PET-OMat-S 1.0, which only proposes structures (128 atoms): 56 s on 4 vCPUs (AMD EPYC).", "r²SCAN relaxations of one site, in our DFT code (128 atoms): 175 s on 8 vCPUs (AMD EPYC 9755).", "r²SCAN single points at the full cutoff, on the fine mesh with a search for lower electronic states, and on the coarse mesh, in our DFT code (128 atoms): 40 s on one H100.", "single points in PBEsol, RPBE, optB86b-vdW, in our DFT code (128 atoms): 11 s on one H100."]}